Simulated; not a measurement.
{"formula": "C8H5NO5", "space_group": "P2_1/c", "property": "relaxed structure and formation energy", "method": {"name": "r²SCAN+rVV10", "program": "dft", "known_error": "On molecular and organic crystals with hydrogen in our tests, none with a Hubbard U, it put 14 formation energies 0.1 eV per atom below their measured enthalpies, and made volumes 5% too small, on average. Its competing phases and elements may have used any of our builds. Put on one zero, their energies agreed within 0.13 meV per atom in nine of ten, but about one magnetic run in fifty ended in another state."}, "notes": ["The hull is built from a list of measured and predicted phases of these elements, in the same method. Most of those were relaxed by a learned potential and then loosely by DFT, which in a few left the potential's cell as it was.", "The formation energy leaves out zero-point energy, which matters with so much hydrogen.", "The cohesive energy is relative to free atoms, and not to free molecules.", "An organic compound can lie far above the hull and still keep, since its bonds change only over high barriers.", "The groups are judged by their atoms' distances, and leave out bonds to metals.", "A label such as C1 counts that element's sites, in the structure's order.", "The formation energy is relative to graphite, H₂ molecules, O₂ molecules and N₂ molecules.", "Our list of phases has no other structure of this formula, so none was compared.", "In a crystal of molecules, the gap in r²SCAN+rVV10 was typically 35 to 45% narrower than by G₀W₀ in our tests."], "structure": {"cell": {"a": 7.42, "b": 14.047, "c": 7.065, "beta": 99.81}, "sites": [["C", "4e", 0.0127, 0.0779, 0.2834], ["C", "4e", 0.0335, 0.7463, 0.1409], ["C", "4e", 0.0865, 0.6499, 0.1496], ["C", "4e", 0.1278, 0.2346, 0.798], ["C", "4e", 0.1782, 0.0993, 0.2212], ["C", "4e", 0.2327, 0.1942, 0.2317], ["C", "4e", 0.2863, 0.0263, 0.1441], ["C", "4e", 0.382, 0.1679, 0.727], ["H", "4e", 0.0361, 0.5052, 0.2223], ["H", "4e", 0.1178, 0.6988, 0.594], ["H", "4e", 0.3957, 0.1247, 0.6029], ["H", "4e", 0.4165, 0.0512, 0.1052], ["H", "4e", 0.4939, 0.1567, 0.8468], ["O", "4e", 0.209, 0.1489, 0.7852], ["O", "4e", 0.2393, 0.5565, 0.6225], ["O", "4e", 0.3179, 0.5457, 0.1089], ["O", "4e", 0.3285, 0.6899, 0.0022], ["O", "4e", 0.3795, 0.2322, 0.1742], ["N", "4e", 0.2553, 0.6267, 0.0827]], "relaxed_in": "r²SCAN+rVV10", "before_relaxation": {"source": "a measured one from the Crystallography Open Database", "space_group": "P2_1/c", "cell": {"a": 7.462, "b": 14.166, "c": 7.32, "beta": 98.97}, "sites": [["C", "4e", 0.0105, 0.0782, 0.2781], ["C", "4e", 0.0371, 0.7445, 0.149], ["C", "4e", 0.0882, 0.6491, 0.1569], ["C", "4e", 0.1214, 0.2363, 0.7902], ["C", "4e", 0.1743, 0.1, 0.2159], ["C", "4e", 0.2261, 0.1938, 0.2242], ["C", "4e", 0.2846, 0.0277, 0.1421], ["C", "4e", 0.3735, 0.1694, 0.7188], ["H", "4e", 0.034, 0.5126, 0.224], ["H", "4e", 0.113, 0.7099, 0.604], ["H", "4e", 0.383, 0.1311, 0.606], ["H", "4e", 0.392, 0.0469, 0.092], ["H", "4e", 0.476, 0.1597, 0.825], ["O", "4e", 0.2022, 0.1505, 0.7772], ["O", "4e", 0.2431, 0.5545, 0.6261], ["O", "4e", 0.3171, 0.5452, 0.1157], ["O", "4e", 0.3309, 0.6871, 0.012], ["O", "4e", 0.3729, 0.2323, 0.1667], ["N", "4e", 0.257, 0.6254, 0.0908]]}}, "values": {"formation_energy_eV_per_atom": -0.264, "energy_above_hull_meV_per_atom": 462, "cohesive_energy_eV_per_atom": 5.13, "band_gap_eV": 2.19, "gap_is_direct": true, "least_direct_gap_eV": 2.19, "density_g_per_cm3": 1.79, "volume_Å3_per_atom": 9.55, "magnetic_order": "none", "covalent_groups_of_non_metals_per_formula_unit": {"C8H5NO5": 1}, "dimensions_of_bonding": 0, "is_polar": false, "nearest_neighbours_Å": {"C–H": 1.08, "C–O": 1.22, "O–N": 1.23, "C–C": 1.37}, "neighbours": {"C1 and C2": "1 H at 1.08 Å and 2 C at 1.37 to 1.41 Å (C–C–C 115 to 120°)", "C3": "2 C at 1.38 and 1.41 Å and 1 N at 1.45 Å", "C4 and C6": "1 O at 1.34 to 1.36 Å and 2 C at 1.37 to 1.40 Å", "C5": "3 C (1 at 1.39, 1 at 1.41 and 1 at 1.46 Å)", "C7": "1 H at 1.11 Å, 1 O at 1.22 Å and 1 C at 1.46 Å (O–C–C 124°)", "C8": "2 H at 1.09 Å (112° apart) and 2 O at 1.44 and 1.45 Å (O–C–O 106°)", "H1, H2, H3, H4 and H5": "1 C at 1.08 to 1.11 Å", "O1 and O5": "2 C at 1.34 to 1.45 Å (106° apart)", "O2": "1 C at 1.22 Å", "O3 and O4": "1 N at 1.23 Å", "N": "2 O at 1.23 Å (123° apart) and 1 C at 1.45 Å"}, "lowest_mixture_of_other_formulas": [{"formula": "NH4HCO3", "space_group": "Pccn", "share_of_atoms": 0.526, "formation_energy_eV_per_atom": -0.965, "structure_is_from": "the Materials Project"}, {"formula": "C", "share_of_atoms": 0.316}, {"formula": "CO2", "space_group": "Pa-3", "share_of_atoms": 0.158, "formation_energy_eV_per_atom": -1.384, "structure_is_from": "the Materials Project"}], "energy_above_that_mixture_meV_per_atom": 462}, "measured": ["Measured at 173 K: a = 7.462 Å, b = 14.166 Å, c = 7.320 Å and β = 98.97° (Hussain et al., Acta Crystallographica E, 2006; COD 2211166). The relaxed volume is 5.1% smaller. In the measured cell, the relaxed fractional coordinates put every atom but H within 0.09 Å of its measured place, and every H within 0.21 Å. A measured place of H is often rough, above all where it was found with X-rays, which hardly see H and put it too near the atom that it is bonded to."], "notes_on_the_results": {"notes": ["DFT reaches this structure both by itself and after a learned potential has taken the relaxation's first steps. No distortion of lower symmetry was looked for, except any that an order of spins or orbitals brings, so the crystal may be unstable against one.", "Its volume ends 5% smaller than in the measured structure from which it began. The calculation leaves out thermal and zero-point expansion.", "The strongest bonds, judged by their lengths, form separate C₈H₅O₅N groups, and the shortest contact between those is H–O at 2.19 Å. Between atoms other than H it is O–O at 2.89 Å.", "No moments survive from a start with parallel spins.", "The band gap is direct, at Γ. The valence bands are as high at the zone-boundary point k = (0.5, 0, 0), to within 0.01 eV. The conduction bands are as low at a point near k = (0.19, 0, 0.21), to within 0.01 eV. Here k is in the reciprocal axes of the conventional cell."]}, "run_times": {"relaxation_and_ground_state": ["The learned potential PET-MAD, first guess at the structure, which DFT may not use (76 atoms): 52 s on 4 vCPUs (AMD EPYC).", "r²SCAN+rVV10 single point, 2 runs (76 atoms, 12 k-points, spin-polarised): 16 to 29 s each on 16 vCPUs (Intel Xeon).", "r²SCAN+rVV10 relaxation, 5 runs (76 atoms): from 13 s (12 k-points, 8 steps) to 50 s (12 k-points, 16 steps) on 16 vCPUs, summing to 2.7 min.", "r²SCAN+rVV10 single point with band energies, 2 runs (76 atoms, 12 k-points): 23 s (bands at 25 k-points) and 35 s (bands at 47 k-points) on 16 vCPUs (Intel Xeon).", "Together these used 74 vCPU-minutes."]}}